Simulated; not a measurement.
{"formula": "Ti3MnCo4", "space_group": "R-3m", "property": "Bader charges", "method": {"name": "r²SCAN, with Bader's analysis of the density", "program": "our DFT code", "known_error": "In our tests on over 100 crystals, our DFT code's and VASP's mean charges of an element differed by 0.01 e in the median, and by about 0.3 e at most, in perchlorates, where our DFT code's match a calculation with all the electrons."}, "notes": ["Sites are numbered by element in the order of the structure's list, and are given only where an element's atoms differ by 0.05 e or more.", "A Bader charge is not an oxidation state: in a salt it's usually smaller, and in an alloy it also counts how the atoms share the space.", "Our own script averages the atoms' charges, and gives any maximum of the density on a bond between two like atoms of a non-metal or metalloid to those atoms.", "Electrons between the atoms, as in an electride, count as an atom's unless the density has a maximum there.", "The remaining notes are on the crystal's structure and ground state.", "r²SCAN can give a metal moments that are too large, or that the real one lacks, and can choose the wrong order."], "values": {"mean_charges_e": {"Ti": 1.35, "Mn": 0.31, "Co": -1.09}, "charges_of_unlike_sites_e": {"Co1": -1.02, "Co2": -1.16}, "mean_basin_volumes_Å3": {"Ti": 9.6, "Mn": 12.1, "Co": 15.6}}, "structure": {"cell": {"a": 4.189, "c": 20.434}, "sites": [["Ti", "3a", 0, 0, 0], ["Ti", "6c", 0, 0, 0.2468], ["Mn", "3b", 0, 0, 0.5], ["Co", "6c", 0, 0, 0.1237], ["Co", "6c", 0, 0, 0.374]], "relaxed_in": "r²SCAN", "starting_structure": "a calculated one from the Alexandria database"}, "ground_state": {"method": "r²SCAN", "program": "our DFT code", "energy_above_hull_meV_per_atom": 0, "magnetic_order": "ferromagnetic"}, "run_times": {"this_property": ["Our DFT code, r²SCAN single point with Bader charges (8 atoms, 864 k-points, spin-polarised): 87 s on 4 vCPUs (AMD EPYC)."]}}